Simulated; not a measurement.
{"series": "Permittivity and gap: perovskite BaTiO₃ with 2 M for Ba and 2 Nb for Ti in 8 formula units, with its cations in a quasi-random order, stress-free", "what_changes": "M", "about": "These values are gathered from the members' own records, and the series may have further members that aren't given here. A pair of members is compared in the methods that have both. The methods disagree on it if two put it in opposite orders, each by more than any stated margin, and it's otherwise too close to tell if one is within that margin. Signs are counted likewise. A percentage is null where the mean size is within the margin. Agreement between methods doesn't show that they're right.", "quantities": [{"quantity": "1000 over the mean static permittivity", "methods_and_checks": ["DFT in VASP at 0 K, in small ordered cells, from structures that the learned potential PET-MAD proposed. Each functional has its own relaxations. A ferroelectric cell's permittivity is that of one frozen domain. So a dopant or strain that makes it more polar can lower it here, and yet raise it at room temperature, by bringing the Curie point nearer. No such permittivity has a check against measurements. Of the checks against measurements that bear on such cells, r²SCAN+rVV10 passed 2 and missed 3, as the members' records say. It missed the check of changes with doping and alloying. A doped cell is one arrangement in one shape of cell, either of which can decide the sign of a change."], "members": [{"member": "K", "note": "As the cell repeats, its added K and Nb atoms form endless rows of sites under 4 Å apart. By formal charges, its ions' shifts give a polarisation in µC/cm² of 19.8 in r²SCAN+rVV10, 19.7 in PBEsol and 16.1 in the LDA. Its own record lists a doubt.", "r²SCAN+rVV10": 9.2, "PBEsol": 9.8, "LDA": 11.6}, {"member": "Na", "note": "As the cell repeats, its added Na and Nb atoms form endless rows of sites under 4 Å apart. By formal charges, its ions' shifts give a polarisation in µC/cm² of 22.1 in r²SCAN+rVV10, 21.3 in PBEsol and 18.5 in the LDA. Its own record lists a doubt.", "r²SCAN+rVV10": 10.2, "PBEsol": 9.9, "LDA": 8.9}], "agreement": {"margin": 0.3, "all methods": {"on_each_member's_sign": {"agree": 2, "disagree": 0}, "on_each_pair's_order": {"agree": 0, "disagree": 1}}, "PBEsol against r²SCAN+rVV10": {"on_each_member's_sign": {"agree": 2, "disagree": 0}, "on_each_pair's_order": {"agree": 0, "disagree": 0, "too_close_to_tell": 1}, "mean_difference": 0.15, "mean_absolute_difference_as_percent_of_the_mean_size": 4.6, "mean_absolute_difference_in_changes_between_members_as_percent_of_their_mean_size": 90.0}, "LDA against r²SCAN+rVV10": {"on_each_member's_sign": {"agree": 2, "disagree": 0}, "on_each_pair's_order": {"agree": 0, "disagree": 1}, "mean_difference": 0.55, "mean_absolute_difference_as_percent_of_the_mean_size": 19.1, "mean_absolute_difference_in_changes_between_members_as_percent_of_their_mean_size": 370.0}}}, {"quantity": "the permittivity between fields of ±1 MV/cm along the most polarisable axis", "methods_and_checks": ["DFT in VASP at 0 K, in small ordered cells, from structures that the learned potential PET-MAD proposed. Each functional has its own relaxations. Of the checks against measurements that bear on such cells, r²SCAN+rVV10 passed none and missed 1, as the members' records say. A doped cell is one arrangement in one shape of cell, either of which can decide the sign of a change."], "members": [{"member": "K", "note": "As the cell repeats, its added K and Nb atoms form endless rows of sites under 4 Å apart. The field switches it in the LDA. Its own record lists a doubt.", "r²SCAN+rVV10": 106.0, "PBEsol": 109.0, "LDA": 196.0}, {"member": "Na", "note": "As the cell repeats, its added Na and Nb atoms form endless rows of sites under 4 Å apart. The field switches it in every functional. Its own record lists a doubt.", "r²SCAN+rVV10": 217.0, "PBEsol": 219.0, "LDA": 198.0}], "agreement": {"margin": 5.9, "all methods": {"on_each_member's_sign": {"agree": 2, "disagree": 0}, "on_each_pair's_order": {"agree": 0, "disagree": 0, "too_close_to_tell": 1}}, "PBEsol against r²SCAN+rVV10": {"on_each_member's_sign": {"agree": 2, "disagree": 0}, "on_each_pair's_order": {"agree": 1, "disagree": 0}, "mean_difference": 2.5, "mean_absolute_difference_as_percent_of_the_mean_size": 1.5, "mean_absolute_difference_in_changes_between_members_as_percent_of_their_mean_size": 0.9}, "LDA against r²SCAN+rVV10": {"on_each_member's_sign": {"agree": 2, "disagree": 0}, "on_each_pair's_order": {"agree": 0, "disagree": 0, "too_close_to_tell": 1}, "mean_difference": 35.5, "mean_absolute_difference_as_percent_of_the_mean_size": 33.7, "mean_absolute_difference_in_changes_between_members_as_percent_of_their_mean_size": 98.2}}}, {"quantity": "the gap, in eV", "methods_and_checks": ["DFT in VASP at 0 K, in small ordered cells, from structures that the learned potential PET-MAD proposed. Each functional has its own relaxations, but for the hybrids and any G₀W₀, which are on the r²SCAN+rVV10 structures. Of the checks against measurements that bear on such cells, HSE06 passed 1 and missed none, as the members' records say. A doped cell is one arrangement in one shape of cell, either of which can decide the sign of a change."], "members": [{"member": "K", "note": "As the cell repeats, its added K and Nb atoms form endless rows of sites under 4 Å apart. Its own record lists a doubt.", "r²SCAN+rVV10": 2.42, "PBEsol": 2.03, "LDA": 1.86, "HSE06": 3.44, "dielectric-dependent hybrid": 3.51}, {"member": "Na", "note": "As the cell repeats, its added Na and Nb atoms form endless rows of sites under 4 Å apart. Its own record lists a doubt.", "r²SCAN+rVV10": 2.45, "PBEsol": 2.05, "LDA": 1.93, "HSE06": 3.52, "dielectric-dependent hybrid": 3.58}], "agreement": {"margin": 0.02, "all methods": {"on_each_member's_sign": {"agree": 2, "disagree": 0}, "on_each_pair's_order": {"agree": 0, "disagree": 0, "too_close_to_tell": 1}}, "PBEsol against r²SCAN+rVV10": {"on_each_member's_sign": {"agree": 2, "disagree": 0}, "on_each_pair's_order": {"agree": 0, "disagree": 0, "too_close_to_tell": 1}, "mean_difference": -0.395, "mean_absolute_difference_as_percent_of_the_mean_size": 16.2, "mean_absolute_difference_in_changes_between_members_as_percent_of_their_mean_size": 33.3}, "LDA against r²SCAN+rVV10": {"on_each_member's_sign": {"agree": 2, "disagree": 0}, "on_each_pair's_order": {"agree": 1, "disagree": 0}, "mean_difference": -0.54, "mean_absolute_difference_as_percent_of_the_mean_size": 22.2, "mean_absolute_difference_in_changes_between_members_as_percent_of_their_mean_size": 133.3}, "HSE06 against r²SCAN+rVV10": {"on_each_member's_sign": {"agree": 2, "disagree": 0}, "on_each_pair's_order": {"agree": 1, "disagree": 0}, "mean_difference": 1.04, "mean_absolute_difference_as_percent_of_the_mean_size": 42.9, "mean_absolute_difference_in_changes_between_members_as_percent_of_their_mean_size": 166.7}, "dielectric-dependent hybrid against r²SCAN+rVV10": {"on_each_member's_sign": {"agree": 2, "disagree": 0}, "on_each_pair's_order": {"agree": 1, "disagree": 0}, "mean_difference": 1.11, "mean_absolute_difference_as_percent_of_the_mean_size": 45.6, "mean_absolute_difference_in_changes_between_members_as_percent_of_their_mean_size": 133.3}}}]}